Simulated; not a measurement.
{"formula": "Y2PtAu3", "space_group": "Pmm2", "property": "electric field gradients and quadrupole couplings", "method": {"name": "r²SCAN", "program": "dft", "known_error": "These runs use's own PAW data, which differ from the ground state's."}, "notes": ["The gradients are for atoms at rest. Vzz is the tensor's principal value of largest size. A coupling is the size of eQVzz/h, for the isotope's tabulated quadrupole moment Q (Stone, IAEA, INDC(NDS)-0833, 2021). A site's number counts its element's sites in the structure's order.", "Spin–orbit coupling is left out, which can move the gradients at and beside Pt and Au. In our tests it moved some heavy elements' by next to nothing, and Bi's in Bi₂Se₃ by over half.", "We haven't compared a gradient at Pt with measurement, so the known error doesn't cover it."], "caution": "Some of these results are doubtful; see the notes after them.", "structure": {"cell": {"a": 3.451, "b": 4.775, "c": 7.809}, "sites": [["Y", "1a", 0, 0, 0], ["Y", "1b", 0, 0.5, 0.4616], ["Pt", "1c", 0.5, 0, 0.3051], ["Au", "1c", 0.5, 0, 0.6489], ["Au", "1d", 0.5, 0.5, 0.1434], ["Au", "1d", 0.5, 0.5, 0.7997]], "relaxed_in": "r²SCAN", "starting_structure": "a calculated one from the Alexandria database"}, "values": {"sites": {"Y1": {"Vzz_1e21_V_per_m2": 2.44, "asymmetry": 0.52}, "Y2": {"Vzz_1e21_V_per_m2": -0.65, "asymmetry": 0.8}, "Pt": {"Vzz_1e21_V_per_m2": 25.4, "asymmetry": 0.71}, "Au1": {"Vzz_1e21_V_per_m2": 33.3, "asymmetry": 0.32, "Vzz_axis": "along a", "isotope": "197Au", "quadrupole_coupling_size_MHz": 440, "highest_NQR_line_MHz": 224}, "Au2": {"Vzz_1e21_V_per_m2": 39.5, "asymmetry": 0.44, "Vzz_axis": "along a", "isotope": "197Au", "quadrupole_coupling_size_MHz": 523, "highest_NQR_line_MHz": 270}, "Au3": {"Vzz_1e21_V_per_m2": 32.4, "asymmetry": 0.23, "Vzz_axis": "along a", "isotope": "197Au", "quadrupole_coupling_size_MHz": 429, "highest_NQR_line_MHz": 216}}}, "ground_state": {"method": "r²SCAN", "program": "dft", "energy_above_hull_meV_per_atom": 120, "magnetic_order": "none"}, "notes_on_the_results": {"notes": ["By Löwdin's projections in the DFT code, Au1's d orbitals hold 9.69 electrons, and dxy + dx²−y² − (dxz + dyz)/2 − dz² is −0.04, with z along the axis of Vzz; Au2's d orbitals hold 9.64 electrons, and dxy + dx²−y² − (dxz + dyz)/2 − dz² is −0.03, with z along the axis of Vzz; Au3's d orbitals hold 9.70 electrons, and dxy + dx²−y² − (dxz + dyz)/2 − dz² is −0.04, with z along the axis of Vzz. These counts move charge from anions to cations, so they compare only between sites with like neighbours, and to about 0.03 electron. A positive imbalance makes Vzz more positive, but uneven p orbitals, which aren't counted, often outweigh it.", "The gradient at Pt is what is left of large parts that cancel.", "The gradient at Au1, Au2 and Au3 is less sure than the known error says. Those of linear gold(I) were 11 to 38% too small, and those of square-planar gold(III) up to 1.9 mm/s off, most of all where the measured one is near zero.", "At Y1, Y2 and Pt, a coarser mesh of k-points may change the gradient by up to a quarter, or by 0.04 × 10²¹ V/m² where it is small.", "Where the asymmetry is near 1, Vzz's sign and axis say little."]}, "run_times": {"this_property": ["r²SCAN single point with electric field gradients (6 atoms, 3,094 k-points): 3.1 min on 4 vCPUs (Intel Xeon).", "r²SCAN single point with electric field gradients on a coarser k-mesh as a check (6 atoms, 1,404 k-points): 65 s on 4 vCPUs (Intel Xeon).", "r²SCAN single point (6 atoms, 700 k-points): 63 s on 4 vCPUs (Intel Xeon).", "Together these used 21 vCPU-minutes."]}}